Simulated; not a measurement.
{"formula": "SiO2", "space_group": "C222_1", "property": "point defect", "of": {"defect": "interstitial H"}, "method": {"name": "r²SCAN supercell at one k-point, searched from several starting structures in PBEsol, corrected for its size, and set against HSE06's band edges", "program": "VASP 6.6.1, with our DFT code for the band edges and the permittivity, and pydefect 0.10.1 for the correction"}, "notes": ["Charges from +1 to −1 were calculated, in a supercell of 48 atoms whose images lie 9.6 Å apart. There, at one mean-value k-point, away from Γ, VASP relaxed twelve defect structures with PBEsol, and then, with r²SCAN, the best at each charge that the defect held. A relaxation stops, often at its first step in the second functional, once it is predicted to gain under 4 meV more in the first or 8 meV in the second, and that gain is counted. One that runs out of steps may have up to 50 meV left. The size correction (after Kumagai and Oba) uses a static permittivity of 3.8 to 3.9 by axis.", "Only its likeliest places were calculated, so a lower one may have been missed. Only the nearest neighbours are listed, so longer bonds may be left out.", "The remaining notes are on the crystal's structure and ground state.", "The gap in r²SCAN is typically 20 to 30% too narrow, by our tests."], "caution": "Some of these results are doubtful; see the notes after them.", "values": {"stable_charges": null, "transition_levels": null, "formation_energy_with_fermi_level_at_valence_band_top_eV": null, "formation_energy_with_fermi_level_in_mid_gap_eV": null}, "structure": {"cell": {"a": 4.933, "b": 8.82, "c": 8.209}, "sites": [["Si", "8c", 0.0906, 0.1639, 0.4372], ["O", "4a", 0.809, 0, 0], ["O", "4b", 0, 0.1542, 0.25], ["O", "8c", 0.161, 0.2181, 0.9515]], "relaxed_in": "r²SCAN", "starting_structure": "a calculated one from the Materials Project"}, "ground_state": {"method": "r²SCAN", "program": "our DFT code", "energy_above_hull_meV_per_atom": 9, "magnetic_order": "none"}, "notes_on_the_results": {"notes": ["The band edges are HSE06's, by our DFT code, 7.5 eV apart. Aligned by the mean electrostatic potential, HSE06's valence-band top lies 0.88 eV below r²SCAN's, and its conduction-band bottom 0.27 eV above r²SCAN's, whose gap is 6.34 eV with the supercell's settings. Unless it is said below, a deep level stays put while those edges move, so its depth changes by that edge's shift.", "The defect's levels aren't settled, since at a charge of +1 the whole cell rearranged. Started from the same rearrangement, the perfect supercell gains nothing that matters in PBEsol, so the rearrangement is the defect's own, and reaches too far for this cell.", "The study goes on without counting those runs of the defect, so none of the numbers below is settled. As the Fermi level rises through the gap, the defect's charge goes from +1 to 0, then −1. (+1/0) lies 4.65 eV above the valence-band top and 2.84 eV below the conduction-band bottom. (0/−1) lies 4.70 eV above the valence-band top and 2.79 eV below the conduction-band bottom. A missing state could only deepen the acceptor level.", "At a charge of +1, it has 1 O at 1.00 Å. At a charge of 0, with one unpaired electron and 84% of the atoms' spin on one H, it has 6 O at 2.57 to 3.11 Å and 2 Si at 3.00 to 3.09 Å. At a charge of −1, it has 1 Si at 1.54 Å.", "Formation energy, not settled: 2.12 eV with the Fermi level in mid-gap (−1.63 eV at the valence-band top and 0.24 eV at the conduction-band bottom), under the conditions of growth that favour the defect most, with a chemical potential, counted from the element at 0 K, of −0.71 eV for H, in equilibrium with H₂ gas at 1000 K and 1 bar. Steam and other gaseous compounds are counted only as solids at 0 K, so in a crystal that hydrogen reduces easily the true energy is higher. Where the energy is below zero, the defect would form until it had moved the Fermi level. From H₂ gas at 1000 K and 1 bar, whatever else that would form, H⁺ costs −1.63 eV with the Fermi level at the valence-band top.", "At a charge of 0 the defect can capture a hole from the valence-band top, which frees 4.65 eV. Its luminescence isn't settled, since its levels aren't, so these numbers are only for information. The atoms then rearrange, by 10.6 amu^½ Å in mass-weighted distance, and give 5.04 eV to phonons, which is more than that, so it gives off no light. Of that relaxation, 0.23 eV is the correction for the cell's size, mostly for the ions' polarisation beyond it. The motion and its forces are only those within the cell. An atom moves by 1.5 Å or more, so that distance is too long if a like site lies nearer. By the forces that set off that motion, the phonons' mean energy is 15 meV, and so the Huang–Rhys factor is 333. The two states' parabolas cross 0.01 eV up, which is the classical barrier to capture without light. Any error in HSE06's gap passes into these energies.", "At a charge of +1, 0 and −1 at least one starting structure didn't settle, or rearranged the whole cell, and is left out.", "These further numbers aren't settled. Another state at a charge of +1 isn't counted, since the whole cell rearranged. If it is counted, then by r²SCAN's own states, at +1, 0 and −1, (+1/−1) lies 2.64 eV below the conduction-band bottom. The formation energy in mid-gap is then 1.77 eV, under the conditions of growth that favour the defect most. From H₂ gas at 1000 K and 1 bar, the state at a charge of +1 in which the whole cell rearranged costs −1.97 eV with the Fermi level at the valence-band top.", "The remaining notes are on the crystal's structure and ground state.", "The crystal's relaxation began in space group P2_1 with 12 atoms in the primitive cell, and ended within 0.03 Å of the higher symmetry of space group C222_1.", "The crystal lies 9 meV per atom above another structure of this formula, a measured one (COD 9005017) in space group P3_221."], "on_the_method": {"known_error": "This sort of defect wasn't checked systematically, but donors' levels deeper than 0.1 eV were 0.4 eV from measured ones on average, and anion vacancies' 0.6 eV; formation energies were 0.5 eV off for Schottky and Frenkel pairs, nearly all in halides, and a like calculation of neutral oxygen vacancies was 0.8 eV off."}}, "run_times": {"this_property": ["Our DFT code, r²SCAN single point, 2 runs (12 atoms): 14 s (48 k-points) and 34 s (256 k-points) on 4 vCPUs (AMD EPYC).", "Our DFT code, HSE06 single point with band energies (12 atoms, 32 k-points, bands at 1 k-point): 30 s on 16 vCPUs (AMD EPYC).", "Our DFT code, r²SCAN single point with band energies (12 atoms, 108 k-points, bands at 4 k-points): 21 s on 4 vCPUs (AMD EPYC).", "Our DFT code, r²SCAN DFPT Γ-point phonons, permittivity and Born charges with their ground state (12 atoms, 48 k-points, further k-points of its own for the field's response): 19 s on 16 vCPUs (AMD EPYC).", "pydefect, finite-size charge corrections, 15 runs: 2 s each on 4 vCPUs (AMD EPYC), summing to 30 s.", "Its runs, timed or not, include those on the perfect crystal, and any on an element, but not those behind its hull of competing phases."]}}